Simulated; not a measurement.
{"formula": "TiVI6", "space_group": "P-31m", "property": "magnetic ordering temperature, exchange couplings and magnons", "method": {"name": "r²SCAN+U+rVV10 (U = 1.4 eV on Ti and 1 eV on V) fit to collinear orders' energies, with a classical Monte Carlo", "program": "The DFT code and UppASD 6.0.2", "known_error": "On oxides and fluorides with a U it was mostly too low, and came within a quarter of the measured ordering temperature for 7 of 9 in our first test but only 1 of 11 in a second, where it gave 0.1 to 2 times the measured one, and it was far too high for a ferromagnetic iodide."}, "notes": ["The couplings are from the energies of collinear orders, with the relaxed crystal held. 10 runs were made, in cells of up to 32 atoms. The k-meshes have 16 to 48 points.", "The Curie–Weiss temperature is much rougher than an ordering temperature, and can have the wrong sign where couplings compete.", "A coupling's neighbours are the number of such pairs that an atom of its first site has, on average.", "With the same couplings, quantum spins S would have mean-field and Curie–Weiss temperatures (S + 1)/S times as large as these classical ones.", "With a U the couplings and magnons may still be too strong. Classical spins order too low, which can hide that in the temperature.", "The values leave out spin–orbit coupling.", "The remaining notes are on the crystal's structure and ground state.", "In our tests on five chlorides and bromides, the gap in r²SCAN with a U was up to 1.5 eV too narrow.", "r²SCAN+U+rVV10 can choose the wrong magnetic order, or give one to a crystal that really has none."], "caution": "Some of these results are doubtful; see the notes after them.", "structure": {"cell": {"a": 7.094, "c": 6.616}, "sites": [["Ti", "1a", 0, 0, 0], ["V", "1b", 0, 0, 0.5], ["I", "6k", 0.3161, 0, 0.2442]], "relaxed_in": "r²SCAN+U+rVV10 (U = 1.4 eV on Ti and 1 eV on V)", "starting_structure": "a calculated one, made by putting other elements into a structure from the Materials Project or the Crystallography Open Database and relaxing it with the learned potential PET-OMat"}, "values": {"neel_temperature_K": null, "mean_field_temperature_K": 81, "curie_weiss_temperature_K": -81, "model_keeps_the_order": true, "magnon_bandwidth_meV": 14, "fastest_magnon_speed_km_per_s": 14, "mean_spins_with_what_they_induce_μB": {"V": 3.0}, "chief_couplings": [{"pair": "V–V", "distance_Å": 6.62, "neighbours": 2, "spins": "opposed", "J_meV": -10.5}]}, "ground_state": {"method": "r²SCAN+U+rVV10", "program": "dft", "energy_above_hull_meV_per_atom": 11, "magnetic_order": "antiferromagnetic"}, "notes_on_the_results": {"notes": ["They are fitted to E = −Σ J e·e over pairs of unit vectors, so a positive J favours parallel spins. There are 2 couplings, out to 7.1 Å, which take in those of longer bonds. Of the couplings, 1 is too small to tell from none, and taken as none. The fit misses the energies by 0.25 meV per spin, where those energies span 21 meV per spin. So large a misfit could hide weak couplings that matter, so the results are rough.", "All of one atom's couplings add up to: V +20.9 meV. In such a sum each counts as positive where it favours this order. In the model, parallel spins lie 21 meV per spin above this order, with the structure held.", "In the model this order is stable against every small turn, so no spiral, canting or other order lies lower.", "In a classical Monte Carlo (UppASD) it orders at 2.7 K, against 81 K in mean field. Its couplings of over a twentieth of the strongest join the spins only into chains. The Monte Carlo's figure then rests on what little holds the order together, and on the shape of the sample that was simulated, so it isn't given as a value. Whether and where the real crystal orders would also depend on quantum fluctuations and on the anisotropy, which is left out.", "The magnons are from linear spin-wave theory without anisotropy. The long waves' speed in the slowest direction couldn't be settled."]}, "run_times": {"this_property": ["r²SCAN+U+rVV10 single point, 10 runs (spin-polarised): from 12 s (16 atoms, 48 k-points) to 61 s (32 atoms, 18 k-points) on 16 vCPUs, summing to 5.5 min.", "UppASD, classical Heisenberg Monte Carlo temperature scan with the model's ground state and spin waves (2 spins and 2 couplings per cell, supercells of some thousands of spins): 24 s on 16 vCPUs (AMD EPYC).", "Together these used 95 vCPU-minutes."]}}